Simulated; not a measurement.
{"film": "amorphous Ga–Zn oxide (Ga:Zn = 2:1)", "defect": "one added O", "series": "Added O atoms in amorphous Ga–Zn oxide (Ga:Zn = 2:1), from site to site", "method": "Plane-wave PAW DFT in our DFT code, at the one k-point (¼, ¼, ¼) and at the film's own fixed lattice. r²SCAN found the structures, with the middle of a smooth cutoff at 330 eV in the searches and then at 540 eV. HSE06, DD-PBE0 and HISS are single points at those structures, at 510 eV. DD-PBE0 has 1/ε∞ = 0.313 of exact exchange, by the film's calculated ε∞, and HISS is a double range-separated hybrid. An even number of electrons was relaxed without spin, and then tested for a lower magnetic state in r²SCAN, but in the hybrids only at a peroxide's saddles with a narrow gap. \"HSE06, relaxed\" is no single point, but has each structure converged again in HSE06. At each charge DFT relaxed starting structures about the site. Where a first round of those gave a form of the wanted sort, with an even number of electrons, a learned potential proposed more. The lowest form of that sort was taken, which needn't be the lowest in the cell. Where hops were searched, it then settled, step by step, into any lower minimum that it reaches with its charge kept, either over less than 0.2 eV or, if that minimum is no hop away, by a way no higher than its lowest hop. The film wasn't annealed about it. At −2 the added O is an oxide ion like the rest, and is taken to be the one that is left over when all O are matched to the perfect film's sites by the least movement. At 0 two O are bonded, as a peroxide. The first starts lay within about 3.5 Å of the chosen O, and were followed wherever they relaxed to. The charge −1, which has one hole within 4.2 Å of the added O, was searched from their forms. A single hole counts as trapped if two atoms have at least 0.45 of its spin in r²SCAN, by Hirshfeld's moments. r²SCAN tends to spread a hole, and to distort the film too little about it. It may find none where a hybrid would, and the hybrids' single points may bind one too weakly. That, or a missed form, would make the correlation energy U too low. So a hole was also relaxed in HSE06 directly, with the metals pushed back from one O near the defect, and the spin set there. It began from r²SCAN's lowest minimum, or from the form with no hole, and r²SCAN's starts may include its result. In \"HSE06, relaxed\", levels and comparisons between sites take the lower of the two forms, unless that hole went over 4.2 Å away. Where it's over 0.1 eV the lower, those comparisons leave out the other methods' values that involve this charge, as a film's means always do. They leave out those values in every method where HSE06's hole didn't stay at the defect, and r²SCAN's lies over 0.2 eV above one that spread or went elsewhere. A formation energy has the Fermi level at the same method's conduction edge, counts O from ½O₂ at rest, and has Kumagai and Oba's correction for a charge's images. A level (q/q′) is the Fermi level at which those charges' lowest forms tie. Unless they say otherwise, levels are counted from the same method's conduction edge in the perfect cell, with its atoms at rest, so a positive one is in the band. The valence edge is that cell's highest filled level, and a level under it means that the holes would rather be in the band. Two charges' forms may lie at different places, and what is calculated from both then includes the energy of that move. The edges are from a 2×2×2 mesh through Γ. Electrons that spread over more than a quarter of the atoms are the band's, and give no value. Atoms' charges and spins, lengths and harmonic wavenumbers are r²SCAN's, the last with all but the defect's own atoms held. A free energy adds the ideal gases, those atoms' modes and an O₂'s spin states, less the chosen O's three modes for each O of the film that those atoms include or replace, and no other change in the film's vibrations or edges. To see whether the glass itself had relaxed, each of r²SCAN's forms was undone and relaxed, which can miss a gain. A form one hop away wasn't, and may include one. It's the end of a hop that was recorded, and others may end lower. In, Ga and Zn count as bonded to O, F or N within 2.65, 2.35 and 2.5 Å, and to Cl within 0.35 more. Two anions are bonded within 2.1 Å, or 2.3 with Cl. A metal's count of O leaves out an added O₂. Its bond to O is broken or made if it passes that length by 0.15 Å on both sides. Coordinates are in Å from the middle of the defect's anions, or from the O that has most of a lone hole, as are a form's distances to the chosen site and to other forms. The film's change leaves out any atom that is added or taken out, with its bonds.", "film's_making": "The film is modelled by 8 cubic, periodic and stoichiometric cells of 168 atoms, with no surface and no hydrogen of their own. A learned potential cooled each from a melt, at 10 K/ps from 1,900 to 700 K, at no pressure. r²SCAN relaxed the cells to zero pressure, though a cube keeps a shear stress of about 1 GPa, and aged them: it put a vacancy (neutral, and +2) or a proton at each O, or a hydride beside each metal atom, relaxed, undid that and relaxed again, and kept any form that was over 0.04 eV lower with no O–O or metal–metal bond. A wider search can still find lower ones. A sputtered or ALD film isn't made so, and its structure may differ.", "known_errors": "At 30 sites of ten such defects in three compositions, r²SCAN's search was repeated with up to twice the starts and other random shakes. Of their 55 forms, 51 kept their energy within 0.05 eV. The other four differed by 0.3 to 0.5 eV (20 to 35% of r²SCAN's mean gap), two each way, so a search can miss a lower form. In cells four times as large, relaxed again in r²SCAN at the lower cutoff and with no new search, 55 formation energies moved by 0.13 eV, and 39 levels by 0.12 (root mean squares; both about 9% of that gap). Those of charged added O, of two holes and of two trapped electrons moved by up to 0.5. At the same structures, 16 r²SCAN levels differed in VASP by 0.04 eV, and 47 formation energies by 0.08 (root mean squares; 3 and 6% of that gap). From each method's conduction edge, 27 two-electron levels of added O, and of N, F or Cl in an O's place, lay on average 0.60 eV higher in r²SCAN than in the RPA with G₀W₀'s edge, and 0.42 higher in HSE06 (20 and 14% of G₀W₀'s gap). DD-PBE0's and HISS's differed from the RPA's by 2 and 4% of it (root mean squares).", "lab_check": "No energy or level of this defect in an amorphous film was compared with a measurement, so those and their trends with composition are unchecked. We found no sound measured energy of a peroxide of In, Ga or Zn. In crystals, the enthalpies of making Li₂O₂, SrO₂ and BaO₂ from their metals' oxides and O₂ were compared with measured ones, at 298 K and with r²SCAN's harmonic modes. HSE06's were too high by 0.29 eV for each added O (a root mean square; 49% of their size), which misses our bar of 0.2 eV, DD-PBE0's by 49%, HISS's by 41% and r²SCAN's by 27%. HSE06's changes between metals were off by 17% of the measured changes, within our bar of 50%. HSE06's gap of amorphous InGaZnO₄ is 21% under measured ones, and DD-PBE0's and HISS's are 8 to 9% over.", "cell": {"atoms": "Ga48 Zn24 O96", "side_Å": 12.83, "film's_density_g/cm³": 5.08}, "site": "cell 1, site 127, an O that was chosen at random, apart from its cell's others", "cell's_gap_eV": {"r²SCAN": 2.09, "HSE06": 3.31, "DD-PBE0": 4.66, "HISS": 4.27, "HSE06, relaxed": 3.34}, "calculated_static_permittivity_in_the_correction": 10.4, "charges": [{"charge": "0", "starting_structures": "48", "it_is": "a peroxide ion", "bonds": ["O–O at 1.492 Å"], "its_anions": [{"atom": "O", "its_metals_(and_how_many_O_each_has)": "Ga at 1.89 Å (5 O), Zn at 2.22 Å (5 O)", "Bader_charge_e": -0.7}, {"atom": "O", "its_metals_(and_how_many_O_each_has)": "Ga at 1.86 Å (4 O), Zn at 2.05 Å (4 O)", "Bader_charge_e": -0.71}], "from_the_chosen_site_Å": 2.98, "film's_change": {"furthest_move": "O by 0.62 Å", "move_over_0.5_Å": "1 O", "bonds_broken": "1 Ga–O"}, "atoms_within_3.5_Å_xyz": "O 0.57 0.48 0.04; O -0.57 -0.48 -0.04; Ga -0.85 -0.04 -1.82; Ga -0.16 2.21 0.19; Zn -0.42 -1.66 1.63; Zn 2.29 -0.67 0.84; O 1.88 -1.75 -0.71; O -1.16 1.82 -1.83; O 0.55 -0.19 -2.95; O 1.26 -1.35 2.41; O -1.66 2.41 1.25; O 0.86 2.52 1.75; Ga 0.68 -3.15 -0.80; O -2.07 -1.13 2.57; O -2.49 -0.70 -2.35", "its_own_atoms'_wavenumbers_cm⁻¹": [881, 600, 542, 273, 217, 168], "formation_energy_eV": {"r²SCAN": 0.92, "HSE06": 1.09, "DD-PBE0": 1.06, "HISS": 1.01, "HSE06, relaxed": 1.08}, "to_add_for_a_free_energy_eV": {"against": "0.2 bar of O₂"}}, {"charge": "−1", "starting_structures": "9", "its_anions": [{"atom": "O", "its_metals_(and_how_many_O_each_has)": "Ga at 1.82 Å (4 O), Ga at 1.95 Å (5 O), Zn at 1.95 Å (4 O)", "Bader_charge_e": -1.33}], "atoms_with_at_least_0.1_of_the_hole's_spin": [{"atom": "O", "its_metals_(and_how_many_O_each_has)": "Ga at 1.99 Å (5 O), Ga at 2.02 Å (5 O), Ga at 2.13 Å (5 O)", "Bader_charge_e": -0.93, "spin": 0.61, "is_the_defect's_own_atom": false}, {"atom": "O", "its_metals_(and_how_many_O_each_has)": "Ga at 1.89 Å (5 O), Ga at 1.94 Å (5 O), Zn at 2.03 Å (5 O)", "Bader_charge_e": -1.17, "spin": 0.26, "from_the_first_Å": 2.3, "is_the_defect's_own_atom": false}], "from_the_chosen_site_Å": 3.35, "film's_change": {"furthest_move": "O by 1.28 Å", "move_over_0.5_Å": "2 O", "bonds_broken": "1 Ga–O and 1 Zn–O", "bonds_made": "1 Ga–O and 1 Zn–O"}, "atoms_within_3.5_Å_xyz": "O 0.00 0.00 0.00; Ga 0.85 0.78 -1.41; Ga -0.14 -1.95 -0.09; Zn -0.38 1.53 1.15; O -1.01 -1.76 -1.74; O 1.64 -2.19 0.27; O -0.99 -2.12 1.60; O -2.09 0.94 1.83; O -0.38 0.99 -2.77; O 1.50 2.42 -1.07; O 2.51 0.01 -1.73; Ga -1.72 -0.26 -2.56; Zn 1.75 -1.48 2.11; Ga -2.23 -0.84 2.10; O -2.83 0.63 -1.32; O -1.21 3.06 0.15; O 0.77 -0.11 3.22; O 1.19 2.47 1.96; Ga 2.95 -1.55 -0.84", "formation_energy_eV": {"r²SCAN": -0.43, "HSE06": -0.26, "DD-PBE0": -0.8, "HISS": -0.58, "HSE06, relaxed": -0.29}, "of_which_the_images'_correction_in_r²SCAN_eV": 0.14, "the_hole_as_it_relaxed_in_HSE06_directly,_with_that_method's_lengths_and_spins": {"its_anions": [{"atom": "O", "its_metals_(and_how_many_O_each_has)": "Ga at 1.81 Å (4 O), Ga at 1.93 Å (5 O), Zn at 1.95 Å (4 O)"}], "atoms_with_at_least_0.1_of_the_hole's_spin": [{"atom": "O", "its_metals_(and_how_many_O_each_has)": "Ga at 2.01 Å (5 O), Ga at 2.04 Å (5 O), Ga at 2.16 Å (5 O)", "spin": 0.71, "is_the_defect's_own_atom": false}, {"atom": "O", "its_metals_(and_how_many_O_each_has)": "Ga at 1.88 Å (5 O), Ga at 1.92 Å (5 O), Zn at 2.04 Å (5 O)", "spin": 0.24, "from_the_first_Å": 2.27, "is_the_defect's_own_atom": false}], "from_the_chosen_site_Å": 3.36, "from_the_other_charges'_forms_Å": {"0": 6.2, "−2": 0.1}, "film's_change": {"furthest_move": "O by 1.26 Å", "move_over_0.5_Å": "2 O", "bonds_broken": "1 Ga–O and 1 Zn–O", "bonds_made": "1 Ga–O and 1 Zn–O"}, "formation_energy_eV": {"HSE06, relaxed": -0.29}}}, {"charge": "−2", "starting_structures": "39", "it_is": "an oxide ion", "its_anions": [{"atom": "O", "its_metals_(and_how_many_O_each_has)": "Ga at 1.81 Å (4 O), Zn at 1.95 Å (4 O), Ga at 2.06 Å (5 O)", "Bader_charge_e": -1.32}], "from_the_chosen_site_Å": 3.33, "film's_change": {"furthest_move": "O by 1.26 Å", "move_over_0.5_Å": "2 O", "bonds_broken": "1 Ga–O and 1 Zn–O", "bonds_made": "1 Ga–O and 1 Zn–O"}, "atoms_within_3.5_Å_xyz": "O 0.00 0.00 0.00; Ga 0.83 0.77 -1.41; Zn -0.38 1.56 1.10; Ga -0.15 -2.05 -0.15; O -1.00 -1.71 -1.80; O 1.65 -2.16 0.25; O -0.93 -2.05 1.64; O -2.09 0.99 1.81; O -0.39 1.04 -2.78; Zn 1.69 -1.42 2.07; O 2.50 0.03 -1.76; O 1.52 2.42 -1.10; Ga -1.73 -0.23 -2.58; Ga -2.20 -0.79 2.07; O -2.83 0.69 -1.34; O 0.77 -0.05 3.23; O -1.21 3.11 0.12; O 1.18 2.51 1.94; Ga 2.95 -1.53 -0.86", "its_own_atoms'_wavenumbers_cm⁻¹": [618, 512, 260], "formation_energy_eV": {"r²SCAN": -1.99, "HSE06": -2.24, "DD-PBE0": -3.35, "HISS": -3.01, "HSE06, relaxed": -2.28}, "of_which_the_images'_correction_in_r²SCAN_eV": 0.51, "to_add_for_a_free_energy_eV": {"against": "0.2 bar of O₂", "100 °C": 0.39}}], "between_the_charges'_forms_in_r²SCAN_Å": {"0 and −1": 6.2, "0 and −2": 6.2, "−1 and −2": 0.1}, "levels_from_the_conduction_edge_eV": {"(0/−2)": {"r²SCAN": -1.45, "HSE06": -1.67, "DD-PBE0": -2.21, "HISS": -2.01, "HSE06, relaxed": -1.68}, "(0/−1)": {"r²SCAN": -1.34, "HSE06": -1.35, "DD-PBE0": -1.86, "HISS": -1.59, "HSE06, relaxed": -1.38}, "(−1/−2)": {"r²SCAN": -1.56, "HSE06": -1.99, "DD-PBE0": -2.55, "HISS": -2.43, "HSE06, relaxed": -1.99}}, "those_levels_over_the_valence_edge_eV": {"(0/−2)": {"r²SCAN": 0.64, "HSE06": 1.64, "DD-PBE0": 2.45, "HISS": 2.26, "HSE06, relaxed": 1.66}, "(0/−1)": {"r²SCAN": 0.75, "HSE06": 1.95, "DD-PBE0": 2.79, "HISS": 2.68, "HSE06, relaxed": 1.97}, "(−1/−2)": {"r²SCAN": 0.53, "HSE06": 1.32, "DD-PBE0": 2.11, "HISS": 1.84, "HSE06, relaxed": 1.35}}, "correlation_energy_U,_the_second_electron's_level_less_the_first's_eV": {"r²SCAN": -0.22, "HSE06": -0.63, "DD-PBE0": -0.69, "HISS": -0.84, "HSE06, relaxed": -0.62}, "stablest_of_these_charges_at_the_conduction_edge,_before_any_hop": {"r²SCAN": "−2", "HSE06": "−2", "DD-PBE0": "−2", "HISS": "−2", "HSE06, relaxed": "−2"}, "those_methods_agree_on_it": true, "note_on_the_runs": "A run of rough relaxations has up to four, with the time of all and the steps of the longest.", "run_times": ["rough r²SCAN relaxations of a search, in our DFT code, 36 runs (168 to 169 atoms): 116 to 1,167 s each on 4 vCPUs (AMD EPYC, Intel Xeon).", "relaxations with a learned potential, and not DFT, 2 runs (169 atoms): 4 to 5 s each on one shared H100.", "r²SCAN relaxation and single point, in our DFT code, 3 runs (169 atoms): 163 to 212 s each on 8 vCPUs (AMD EPYC).", "single points in HSE06, DD-PBE0, HISS, with the search for lower states, in our DFT code, 3 runs (169 atoms): 36 to 86 s each on one H100.", "HSE06 relaxation and single point, in our DFT code, 4 runs (169 atoms): 20 to 41 s each on one H100.", "r²SCAN force constants by finite differences, in our DFT code, 3 runs (168 to 169 atoms): 222 to 394 s each on 8 vCPUs (AMD EPYC, Intel Xeon).", "the molecule O₂ in each method, in our DFT code (2 atoms): 43 s on one H200.", "rough r²SCAN relaxations of a search, in our DFT code (168 atoms): 7 s on one H200.", "r²SCAN relaxation and single point, in our DFT code (168 atoms): 11 s on one H200.", "single points in HSE06, DD-PBE0, HISS, with the search for lower states, in our DFT code (168 atoms): 36 s on one H200.", "HSE06 relaxation and single point, in our DFT code (168 atoms): 18 s on one H200.", "single points in r²SCAN, HSE06, DD-PBE0, HISS, with the search for lower states, in our DFT code (168 atoms): 130 s on one H200.", "single points in HSE06, with the search for lower states, in our DFT code (168 atoms): 34 s on one H200."]}